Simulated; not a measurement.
{"film": "amorphous InGaZnO₄ (cooled at 3 K/ps)", "defect": "one added H", "method": "Plane-wave PAW DFT in VASP 6.6.1, with the potentials In_d, Ga_d_GW, Zn, O and H, at 450 eV, in a periodic amorphous cell of about 72 metal atoms, made self-consistent at the one k-point (¼, ¼, ¼). Each run begins with a rough one in PBEsol, which in a charged cell gives a BRMIX warning, as it starts from neutral atoms. Every run is a single point at a structure that r²SCAN relaxed in our DFT code, in a cell that a learned potential had quenched. A defect's structure is a minimum from a search about one site. It needn't be the lowest there, nor its charge the stable one. The cell has one defect for about 100 O, and a uniform background cancels any charge. Its O are matched to the perfect film's by the least movement, which also names any vacant site, and a distance from the defect is from the nearest of that site and its H. r²SCAN and LAK are meta-GGAs, and HSE06 is a screened hybrid. A shift is a core electron's binding energy, as XPS sees it, less its element's mean in the perfect cell. An initial-state shift has no hole, and is that of the depth of r²SCAN's 1s level, for the metals too. A shift with the hole comes from the cost in total energy of taking an electron from one atom's O 1s, In 3d, Ga 2p or Zn 2p shell and out of the cell, while the valence electrons relax, without spin, and the atoms and the other core electrons are held. That cost less the 1s level's depth is set against its mean over eight O, or two atoms of that metal, drawn at random from the perfect cell, and the difference is added to the initial-state shift. A defect's cell is aligned with the perfect one on the levels of the half of the atoms that lie furthest from the defect. The atoms described are any hydroxyl's O, the nearest metal to any H on metal and, where electrons are trapped, the nearby metal or pair of metals whose spheres gain most s electrons in r²SCAN. Beside an H, those must also match the metals that hold the electrons in our DFT code. If that leaves no O or no metal, the most changed one is added, which is that within 4 Å whose 1s level the defect moves most, up or down. In, Ga and Zn count as bonded to O within 2.65, 2.35 and 2.5 Å, and to H within 2.45, 2.2 and 2.25, and H to O within 1.3.", "film's_making": "The film is modelled by 8 cubic, periodic and stoichiometric cells of 168 atoms, with no surface and no hydrogen of their own. A learned potential cooled each from a melt, at 3 K/ps from 1,900 to 700 K, at no pressure. r²SCAN relaxed the cells to zero pressure, though a cube keeps a shear stress of about 1 GPa, and aged them: it put a vacancy (neutral, and +2) or a proton at each O, or a hydride beside each metal atom, relaxed, undid that and relaxed again, and kept any form that was over 0.04 eV lower with no O–O or metal–metal bond. A wider search can still find lower ones. A sputtered or ALD film isn't made so, and its structure may differ.", "known_errors": "An initial-state shift can have the wrong sign beside a defect: in our first 450 or so defects, r²SCAN's hole added 0.4 to 1.0 eV at a hydroxyl, and took 0.3 to 1.0 eV from a metal with trapped electrons, 0.2 ± 0.1 from a hydride's metal and 0.1 ± 0.2 from an O beside a vacancy. Beside a charged defect that was alone, with no free carriers, the shifts would be roughly 0.2 eV higher for each positive charge and lower for each negative one, which can be 100% of them, and that isn't added. The few drawn atoms leave the zero of the shifts with a hole unsure by about 0.04 eV, or 8% of a shift of 0.5 eV. In five defects' cells, a cutoff of 600 eV or four k-points moved r²SCAN's shifts by at most 0.01 eV, or 2% of their mean size. Between gases, such shifts were within about 5% of those of PySCF with all electrons, though each metal had only two or three gases. No larger cell was tried, and no second code has repeated a film.", "lab_check": "Against hydroxyls' measured O 1s shifts in eight crystalline hydroxides and oxyhydroxides, r²SCAN's were 14% (0.16 eV) off on average, mostly too small, which passes our bar of 25%. LAK's and HSE06's were 12% off. In amorphous InGaZnO₄, ZnGa₂O₄ and ZnAl₂O₄, seven separations of O 1s from a metal's line, less the same in that metal's own oxide, were 92% (0.23 eV) off in r²SCAN, which misses that bar, though the sources themselves scatter by 0.1 to 0.3 eV. The shifts of metal–metal bonds in GaSe and InSe had the right sign and were 33% too small, but are too few for a test. No shift at a vacancy or a hydride was checked.", "series": "XPS shifts: added H atoms in amorphous InGaZnO₄ (cooled at 3 K/ps)", "cell": {"name": "cell 6, site 120", "atoms_with_no_defect": "In24 Ga24 Zn24 O96", "side_Å": 12.9, "film's_density_g/cm³": 5.88}, "charge": "−1", "hydrogen_is": "H on metal", "atoms_within_4_Å_of_the_defect_or_described_below,_by_their_numbers_in_this_cell,_xyz_in_Å": "H 168: 0.00 0.00 0.00; Zn 61: -0.49 1.45 -0.43; Ga 45: 1.02 -0.73 1.20; O 134: 0.70 -2.24 0.24; O 132: -0.28 -0.10 2.44; O 118: -0.87 0.65 -2.22; O 75: 2.63 -0.18 0.28; O 119: 1.09 2.28 0.99; O 124: -2.26 1.71 0.84; Zn 71: -1.13 -2.78 -0.02; Ga 30: -1.50 1.28 2.54; In 5: 2.62 -0.79 -1.77; Ga 43: 2.77 1.64 0.57; O 120: 2.19 1.39 -2.04; O 99: -0.77 3.37 -0.91; O 133: -2.04 -2.44 -1.69; O 82: 1.10 -0.82 -3.36; O 85: 2.16 -1.03 2.79; O 91: -1.61 -2.87 1.82; Ga 27: -2.62 0.61 -2.66; In 3: 0.66 1.33 -3.48; In 11: -0.71 -1.92 -3.22; Ga 46: -3.86 0.73 0.50", "about_this_form": ["This form came from a search for H on metal, which usually isn't the lowest at this charge: in r²SCAN a hydroxyl beside a metal–metal bond is often lower."], "atoms": [{"line": "O 1s of atom 85", "is": "the most changed O within 4 Å", "neighbours_(and_how_many_O_each_metal_has)": "Ga at 1.90 Å (4 O), Zn at 1.96 Å (4 O), Ga at 1.97 Å (4 O), Zn at 2.12 Å (5 O)", "from_the_defect_Å": 3.67, "in_the_perfect_film": "Ga at 1.88 Å (4 O), Ga at 1.95 Å (4 O), Zn at 2.01 Å (4 O), Zn at 2.09 Å (4 O)", "moved_from_there_Å": 0.19, "initial-state_shift_in_r²SCAN_eV": 0.08, "of_which_the_change_from_the_perfect_film_eV": -0.6, "shift_with_the_hole_eV": {"r²SCAN": 0.19, "LAK": 0.16, "HSE06": 0.18}}, {"line": "Zn 2p of atom 61", "is": "the nearest metal to an H on metal", "neighbours": "O at 2.00, 2.00, 2.19 and 2.28 Å; H at 1.59 Å; nearest metal Zn at 2.96 Å", "from_the_defect_Å": 1.59, "in_the_perfect_film": "O at 1.95, 2.05, 2.13, 2.14 and 2.17 Å; nearest metal Ga at 2.82 Å", "moved_from_there_Å": 0.28, "initial-state_shift_in_r²SCAN_eV": 0.6, "of_which_the_change_from_the_perfect_film_eV": 0.23, "shift_with_the_hole_eV": {"r²SCAN": 0.35, "LAK": 0.37, "HSE06": 0.32}}], "other_atoms_within_4_Å": {"columns": "the atom (and its neighbours), its distance from the defect in Å, its initial-state shift in r²SCAN, and the change in that from the perfect film, in eV", "rows": ["Ga 45 (4 O and 1 H, was 4 O) 1.74 -0.10 -0.25", "O 134 (InGaZn) 2.36 -0.67 -0.49", "O 132 (Ga2Zn) 2.46 -0.20 -0.24", "O 118 (InGaZn) 2.47 -0.10 -0.37", "O 75 (InGa2) 2.65 0.08 0.02", "O 119 (Ga2Zn2) 2.71 0.28 0.15", "O 124 (InGa2Zn) 2.96 1.11 0.20", "Zn 71 (4 O) 3.00 -0.08 -0.16", "Ga 30 (4 O) 3.22 0.20 -0.13", "In 5 (5 O) 3.26 0.28 0.08", "Ga 43 (4 O) 3.27 0.06 0.32", "O 120 (In3, was In2Ga) 3.30 -0.37 0.02", "O 99 (InGaZn2) 3.58 0.67 0.32", "O 133 (InGaZn) 3.60 0.51 -0.01", "O 82 (In3Ga) 3.63 0.33 -0.15", "O 91 (InGaZn) 3.76 -0.32 -0.23", "Ga 27 (4 O) 3.78 -0.33 -0.18", "In 3 (5 O) 3.79 0.11 -0.32", "In 11 (5 O) 3.81 0.69 -0.01", "Ga 46 (4 O) 3.96 0.02 0.04"]}, "initial-state_shifts_in_r²SCAN_of_the_cell's_96_O": {"mean_change_from_the_perfect_film_of_the_12_within_4_Å_eV": -0.11, "greatest_eV": {"here": 1.11, "at_the_same_sites_in_the_perfect_film": 0.91}, "number_over_+0.8_eV": {"here": 2, "at_the_same_sites_in_the_perfect_film": 2}}, "rough_addition_to_the_shifts_beside_the_defect_if_it_were_alone,_with_no_background_or_free_carriers,_as_a_point_charge_in_the_film's_calculated_static_permittivity_eV": -0.2, "mean_seconds_for_one_hole_on_16_vCPUs,_with_the_last_two_starting_from_r²SCAN's_orbitals": {"the start in PBEsol": 257, "r²SCAN": 426, "LAK": 488, "HSE06": 3094}, "run_times": ["r²SCAN ground state, with core levels and field gradients, in VASP, 2 runs (168 to 169 atoms): 771 to 799 s each on 16 vCPUs (AMD EPYC).", "single points with a core hole in r²SCAN, then LAK, then HSE06, in VASP, 2 runs (169 atoms): 3,988 to 4,543 s each on 16 vCPUs (AMD EPYC, Intel Xeon).", "LAK ground state, with core levels and field gradients, in VASP (169 atoms): 846 s on 16 vCPUs (AMD EPYC).", "HSE06 ground state, with core levels and field gradients, in VASP (169 atoms): 2,831 s on 16 vCPUs (Intel Xeon)."]}